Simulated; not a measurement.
{"layers_of": "CH3O", "formula": "CH3O", "series": "Only the coverage changes.", "face": "CsCl-type RuSi(110)", "about": "Part of a network of reactions for the thermal atomic layer deposition of RuSi on itself. The slab was cut from the crystal at rev-vdW-DF2's lattice (a = 2.931 Å), and is 6.3 Å thick, with its lowest 50% of atoms held and Ru and Si outermost. In rev-vdW-DF2 it had the lowest surface energy of 8 endings of 5 low-index faces that aren't polar, each in its smallest cell, at chemical potentials midway between those of the film's equilibria with its two neighbouring solids. In rev-vdW-DF2's tests of this slab with Cl, CO and an adatom, a finer k-mesh than the energies' moved an energy of adsorption by up to 0.03 eV (1.5%), a wider cell (where the site was the same) by 0.02 eV (1.1%), and more held layers by 0.04 eV (2.2%), where the percentages are of those energies' mean size. The film is taken to be this form of the crystal, though it may grow in another, or be amorphous.", "method": "Plane-wave PAW DFT in our DFT code. rev-vdW-DF2 made the structures and vibrations, from starts that learned potentials proposed, and r²SCAN+rVV10, optB88-vdW and RPBE are single points on those structures. optB88-vdW is close kin to rev-vdW-DF2, so their agreement shows little. RPBE has no dispersion, so it binds large fragments too weakly, to the slab and to each other. A star marks what is adsorbed. Energies are electronic, with no zero-point energy unless they say so. PET-MAD ran with D3 dispersion. The slab is Ru32Si32, with its lowest 32 atoms held, in a cell of 0.97 nm² by 25 Å, with a dipole correction. Its k-mesh is 2×2 shifted for structures and 3×3 for energies, which are extrapolated from a Gaussian smearing of 0.2 eV. Each energy had a search for lower electronic states. rev-vdW-DF2's also tested for a magnet, and the other methods have spin only where it found one. Each layer is the lowest that was found with every copy whole and touching the slab, and with no atom of the slab over about 1.8 Å from its site. It has to repeat with the cell, so an order that doesn't fit is missed. Copies may not come within bonding distance, of about 1.25 single bonds, except by metal, Si or B atoms, or as bare P. Nothing here tests a layer against breaking up, or against a compound of the film.", "known_errors": ["Against 9 binding energies of H, O and small molecules on Ru, Rh and Ir, derived from measurements, the mean absolute error was 0.33 eV (29% of the mean size) in rev-vdW-DF2, 0.49 (43%) in r²SCAN+rVV10, 0.33 (29%) in optB88-vdW and 0.29 (25%) in RPBE. In rev-vdW-DF2, all of them were too strong. RPBE's error is mostly that of NH₃ and two alkanes, which it binds too weakly or not at all. In rev-vdW-DF2, 7 differences between them of over 0.2 eV (0.61 on average) were 25% off, and 100% had the right sign. So rev-vdW-DF2 missed our pass mark (0.2 eV and 25%, with differences under 50% off and 85% right in sign). Trends between faces are barely tested. No measured case had a halogen, a precursor or a large ligand, or was on Mo or a compound.", "Against the 7 densest layers seen in vacuum on Ru and Rh, the mean absolute error was 0.10 of a layer (17% of the mean size) in rev-vdW-DF2, 0.14 (23%) in r²SCAN+rVV10, 0.10 (17%) in optB88-vdW and 0.08 (14%) in RPBE. Ours end where one more molecule binds by under 30 kT, partly at assumed temperatures, and Cl's and Br's were 56% and 31% too dense in rev-vdW-DF2, though slow sticking may limit the measured ones. Against 2 measured falls of binding with coverage on Ru, the mean absolute error was 0.18 eV (41% of the mean size) in rev-vdW-DF2, 0.15 (34%) in r²SCAN+rVV10, 0.18 (40%) in optB88-vdW and 0.07 (16%) in RPBE. So rev-vdW-DF2 met our pass mark (20% in the layers, and 0.2 eV and 50% in the falls). No measured case was of a large ligand, or on Mo or a compound.", "For 42 random fragments and faces, a search twice as long from another seed differed by 0.010 eV a copy on average over 216 counts (4% of their mean change with coverage), and 0.24 at worst, where no atom of the slab had moved by over 0.8 Å. Where one had, it was 0.037 eV a copy on average over 69 counts (11% of their mean change with coverage), and 0.23 at worst.", "In 54 random cases with no spin in the narrower cells, VASP's r²SCAN+rVV10 gave the changes in a copy's mean energy with coverage within 0.011 eV of this program's on average (2.4% of their mean size), and 0.05 eV at worst."], "search": "At each count the learned potential PET-MAD began 80 to 128 relaxations, of ordered and random arrangements and of changes to the lowest. Another learned potential also ranked the lowest, with short anneals. DFT relaxed up to 5 of each count, and a lower one may exist.", "reaction": "CH4(g) + H2O(g) → CH3O* + 1.5 H2(g)", "how_to_read": "A further copy's energy is the mean for those added since the row before. Structures have z from the clean slab's highest atom, and leave out H. Distances between copies leave out H. Only the last listed copy vibrates, with everything else still, and it needn't be a typical one.", "clean_face_in_rev-vdW-DF2": {"sides_Å": [[10.15, 0.0], [-3.38, 9.57]], "repeats_of_its_smallest_cell": 8, "work_function_eV": 5.14, "highest_atoms_Å": "Si 6.77 5.98 -2.09; Si 1.69 5.98 -2.09; Si 5.08 3.59 -2.09; Si 8.46 1.20 -2.09; Si 0.00 3.59 -2.09; Si 3.38 1.20 -2.09; Si 3.38 8.38 -2.09; Si -1.69 8.37 -2.09; Ru 4.23 5.98 -2.18; Ru -0.85 5.98 -2.18; Ru 2.54 3.59 -2.18; Ru 5.92 1.20 -2.18; Ru 7.61 3.59 -2.18; Ru 0.85 1.20 -2.18; Ru 0.85 8.37 -2.18; Ru 5.92 8.37 -2.18; Si 5.08 7.18 0.00; Si 0.00 7.18 0.00; Si 3.39 4.79 0.00; Si 6.77 2.39 0.00; Si -1.69 4.79 0.00; Si 1.69 2.39 0.00; Si 5.08 0.00 0.00; Si 0.00 0.00 0.00; Ru 5.92 4.79 -0.15; Ru 0.85 4.79 -0.15; Ru 4.23 2.39 -0.15; Ru 7.62 0.00 -0.15; Ru -0.85 2.39 -0.15; Ru 2.54 0.00 -0.15; Ru 2.54 7.18 -0.15; Ru -2.54 7.18 -0.15"}, "layers": [{"copies": 1, "per_nm²": 1.0, "each_further_copy_eV": {"rev-vdW-DF2": 0.63, "r²SCAN+rVV10": 0.73, "optB88-vdW": 0.4, "RPBE": 1.17, "range": "0.77 eV, 105% of their mean size (0.33 eV without RPBE)", "signs": "agree"}, "in_rev-vdW-DF2": {"copies_by_their_bonds": {"O to 1 Si": 1}, "bonds_to_the_slab_Å": {"O–Si": "1.67"}, "mean_bader_charge_e": -0.81, "work_function_eV": 4.93, "largest_move_of_a_slab_atom_Å": 0.66, "the_last_copy's_wavenumbers_cm-1": "35 76 97 137 227 540 1025 1127 1146 1417 1435 1437 2898 2958 3019", "structure_Å": "C 5.88 -0.52 3.23; O 4.96 0.09 2.32"}}, {"copies": 2, "per_nm²": 2.1, "each_further_copy_eV": {"rev-vdW-DF2": 0.58, "r²SCAN+rVV10": 0.51, "optB88-vdW": 0.48, "RPBE": 1.51, "range": "1.03 eV, 134% of their mean size (0.10 eV without RPBE)", "signs": "agree"}, "mean_of_all_copies_eV": {"rev-vdW-DF2": 0.6, "r²SCAN+rVV10": 0.62, "optB88-vdW": 0.44, "RPBE": 1.34}, "in_rev-vdW-DF2": {"copies_by_their_bonds": {"O to 1 Si": 1, "O to 2 Ru and 1 Si": 1}, "bonds_to_the_slab_Å": {"O–Ru": "2.33 to 2.34", "O–Si": "1.68 to 1.75"}, "to_the_nearest_other_copy_Å": "3.29", "mean_bader_charge_e": -0.79, "work_function_eV": 4.37, "largest_move_of_a_slab_atom_Å": 0.66, "the_last_copy_is_bonded": "O to 2 Ru and 1 Si", "the_last_copy's_wavenumbers_cm-1": "84 137 170 253 274 453 945 1128 1149 1400 1429 1437 2936 3015 3055", "structure_Å": "C 7.55 1.83 3.25; O 6.68 2.46 2.31; C 3.95 4.39 2.64; O 4.14 4.25 1.20"}}, {"copies": 4, "per_nm²": 4.1, "each_further_copy_eV": {"rev-vdW-DF2": 0.64, "r²SCAN+rVV10": 0.68, "optB88-vdW": 0.47, "RPBE": 1.41, "range": "0.94 eV, 118% of their mean size (0.21 eV without RPBE)", "signs": "agree"}, "mean_of_all_copies_eV": {"rev-vdW-DF2": 0.62, "r²SCAN+rVV10": 0.65, "optB88-vdW": 0.45, "RPBE": 1.37}, "in_rev-vdW-DF2": {"copies_by_their_bonds": {"O to 1 Si": 2, "O to 2 Ru and 1 Si": 1, "O to 1 Ru and 1 Si": 1}, "bonds_to_the_slab_Å": {"O–Ru": "2.32 to 2.36", "O–Si": "1.69 to 1.76"}, "to_the_nearest_other_copy_Å": "3.26 to 3.83", "mean_bader_charge_e": -0.79, "work_function_eV": 3.92, "largest_move_of_a_slab_atom_Å": 0.64, "the_last_copy_is_bonded": "O to 1 Si", "the_last_copy's_wavenumbers_cm-1": "61 83 97 160 252 517 1020 1133 1143 1412 1434 1439 2886 2942 2985", "structure_Å": "C 2.41 2.17 2.68; O 2.53 1.89 1.26; C 7.87 4.83 2.65; O 7.68 5.22 1.28; C 2.65 9.24 3.21; O 1.61 9.60 2.30; C 10.63 -1.00 3.15; O 10.12 0.04 2.32"}}, {"copies": 5, "per_nm²": 5.1, "each_further_copy_eV": {"rev-vdW-DF2": 0.7, "r²SCAN+rVV10": 0.7, "optB88-vdW": 0.58, "RPBE": 1.67, "range": "1.09 eV, 119% of their mean size (0.12 eV without RPBE)", "signs": "agree"}, "mean_of_all_copies_eV": {"rev-vdW-DF2": 0.64, "r²SCAN+rVV10": 0.66, "optB88-vdW": 0.48, "RPBE": 1.43}, "in_rev-vdW-DF2": {"copies_by_their_bonds": {"O to 1 Si": 2, "O to 1 Ru and 1 Si": 2, "O to 2 Ru and 1 Si": 1}, "bonds_to_the_slab_Å": {"O–Ru": "2.31 to 2.38", "O–Si": "1.70 to 1.78"}, "to_the_nearest_other_copy_Å": "2.81 to 3.42", "mean_bader_charge_e": -0.79, "work_function_eV": 3.67, "largest_move_of_a_slab_atom_Å": 0.61, "the_last_copy_is_bonded": "O to 1 Si", "the_last_copy's_wavenumbers_cm-1": "80 99 115 153 251 501 1029 1136 1149 1418 1432 1443 2883 2949 2975", "structure_Å": "C 7.21 3.36 3.15; O 6.74 2.32 2.29; C -0.57 7.56 2.67; O -0.80 7.71 1.25; C 4.19 7.77 2.73; O 4.16 6.96 1.54; C 3.64 4.07 2.60; O 4.07 4.17 1.22; C -0.17 0.98 3.19; O 0.09 -0.06 2.26"}}, {"copies": 6, "per_nm²": 6.2, "each_further_copy_eV": {"rev-vdW-DF2": 0.59, "r²SCAN+rVV10": 0.68, "optB88-vdW": 0.32, "RPBE": 1.48, "range": "1.16 eV, 151% of their mean size (0.36 eV without RPBE)", "signs": "agree"}, "mean_of_all_copies_eV": {"rev-vdW-DF2": 0.63, "r²SCAN+rVV10": 0.66, "optB88-vdW": 0.45, "RPBE": 1.44}, "in_rev-vdW-DF2": {"copies_by_their_bonds": {"O to 1 Si": 3, "O to 1 Ru and 1 Si": 3}, "bonds_to_the_slab_Å": {"O–Ru": "2.28 to 2.35", "O–Si": "1.69 to 1.78"}, "to_the_nearest_other_copy_Å": "2.77 to 3.29", "mean_bader_charge_e": -0.79, "work_function_eV": 3.72, "largest_move_of_a_slab_atom_Å": 0.66, "the_last_copy_is_bonded": "O to 1 Si", "the_last_copy's_wavenumbers_cm-1": "104 119 146 197 255 515 1013 1135 1143 1414 1431 1439 2892 2948 2979", "structure_Å": "C -0.59 0.53 3.34; O -0.03 -0.26 2.29; C 4.07 4.77 2.67; O 4.24 4.34 1.30; C -0.80 7.11 2.58; O -0.82 7.57 1.21; C 7.44 3.33 3.11; O 6.74 2.43 2.26; C 2.47 8.90 2.70; O 1.73 8.61 1.51; C 2.72 1.66 3.09; O 1.85 2.51 2.33"}}, {"copies": 8, "per_nm²": 8.2, "each_further_copy_eV": {"rev-vdW-DF2": 0.87, "r²SCAN+rVV10": 0.92, "optB88-vdW": 0.63, "RPBE": 1.94, "range": "1.31 eV, 120% of their mean size (0.29 eV without RPBE)", "signs": "agree"}, "mean_of_all_copies_eV": {"rev-vdW-DF2": 0.69, "r²SCAN+rVV10": 0.73, "optB88-vdW": 0.5, "RPBE": 1.57}, "in_rev-vdW-DF2": {"copies_by_their_bonds": {"O to 1 Si": 6, "O to 1 Ru and 1 Si": 2}, "bonds_to_the_slab_Å": {"O–Ru": "2.37 to 2.39", "O–Si": "1.69 to 1.76"}, "to_the_nearest_other_copy_Å": "2.82 to 2.96", "mean_bader_charge_e": -0.79, "work_function_eV": 3.63, "largest_move_of_a_slab_atom_Å": 0.64, "the_last_copy_is_bonded": "O to 1 Si", "the_last_copy's_wavenumbers_cm-1": "110 152 181 242 257 510 1042 1130 1158 1414 1428 1438 2895 2957 2976", "structure_Å": "C 9.47 0.41 3.30; O 10.30 -0.11 2.27; C 2.64 5.33 3.22; O 3.53 4.69 2.32; C -0.61 7.56 2.58; O -0.65 7.73 1.14; C 6.10 2.90 2.84; O 6.93 2.19 1.92; C 2.17 9.24 2.62; O 2.32 9.03 1.20; C 2.13 2.00 3.33; O 1.42 2.56 2.25; C -1.10 4.35 2.81; O -0.87 4.94 1.52; C 5.79 6.68 3.26; O 4.94 7.27 2.29"}}, {"copies": 9, "per_nm²": 9.3, "mean_of_all_copies_eV": {"rev-vdW-DF2": 0.76, "r²SCAN+rVV10": 0.8, "optB88-vdW": 0.56, "RPBE": 1.68}, "in_rev-vdW-DF2": {"copies_by_their_bonds": {"O to 1 Si": 7, "O to 1 Ru and 1 Si": 2}, "bonds_to_the_slab_Å": {"O–Ru": "2.30 to 2.36", "O–Si": "1.63 to 1.80"}, "to_the_nearest_other_copy_Å": "2.61 to 3.00", "mean_bader_charge_e": -0.79, "work_function_eV": 3.47, "largest_move_of_a_slab_atom_Å": 1.55, "the_last_copy_is_bonded": "O to 1 Si", "the_last_copy's_wavenumbers_cm-1": "151 170 173 193 252 511 1045 1128 1154 1413 1431 1447 2907 2999 3049", "structure_Å": "C 2.21 9.09 2.63; O 2.41 9.01 1.20; C -0.91 4.52 3.19; O -1.80 4.96 2.17; C 2.26 5.63 2.81; O 2.65 5.36 1.42; C 5.72 6.91 3.25; O 4.82 7.28 2.21; C 2.28 2.01 3.22; O 1.54 2.65 2.20; C 9.49 0.58 3.15; O 10.33 0.00 2.18; C 4.63 4.04 4.26; O 4.45 4.17 2.88; C 6.77 2.42 2.72; O 7.35 1.96 1.49; C -0.78 7.85 3.00; O 0.03 7.32 1.97"}}, {"copies": 10, "per_nm²": 10.3, "mean_of_all_copies_eV": {"rev-vdW-DF2": 0.82, "r²SCAN+rVV10": 0.83, "optB88-vdW": 0.61, "RPBE": 1.77}, "in_rev-vdW-DF2": {"copies_by_their_bonds": {"O to 1 Si": 8, "O to 1 Ru and 1 Si": 1, "O to 2 Ru and 1 Si": 1}, "bonds_to_the_slab_Å": {"O–Ru": "2.29 to 2.38", "O–Si": "1.64 to 1.79"}, "to_the_nearest_other_copy_Å": "2.58 to 3.05", "mean_bader_charge_e": -0.79, "work_function_eV": 3.12, "largest_move_of_a_slab_atom_Å": 1.55, "the_last_copy_is_bonded": "O to 1 Si", "the_last_copy's_wavenumbers_cm-1": "158 187 197 252 318 500 1045 1146 1164 1421 1444 1459 2903 2986 3039", "structure_Å": "C 3.53 4.59 3.52; O 3.94 4.60 2.18; C 9.44 0.59 3.19; O 10.19 -0.13 2.23; C -1.05 4.03 2.91; O -1.23 5.02 1.91; C 5.03 0.02 2.66; O 4.52 0.43 1.38; C 1.21 6.21 2.52; O 0.82 6.96 1.34; C -1.16 7.80 4.19; O -0.97 8.07 2.83; C 6.31 2.73 2.66; O 6.96 2.07 1.56; C 3.95 8.02 4.19; O 4.01 7.73 2.83; C 6.38 6.43 2.76; O 5.92 6.64 1.39; C 2.26 1.75 3.17; O 1.52 2.53 2.24"}}, {"copies": 11, "per_nm²": 11.3, "mean_of_all_copies_eV": {"rev-vdW-DF2": 1.01, "r²SCAN+rVV10": 1.01, "optB88-vdW": 0.81, "RPBE": 2.03}, "in_rev-vdW-DF2": {"copies_by_their_bonds": {"O to 1 Si": 6, "O to 1 Ru and 1 Si": 3, "O to 2 Ru and 1 Si": 2}, "bonds_to_the_slab_Å": {"O–Ru": "2.19 to 2.36", "O–Si": "1.68 to 1.78"}, "to_the_nearest_other_copy_Å": "2.54 to 2.89", "mean_bader_charge_e": -0.79, "work_function_eV": 2.72, "largest_move_of_a_slab_atom_Å": 1.56, "the_last_copy_is_bonded": "O to 1 Si", "the_last_copy's_wavenumbers_cm-1": "193 200 240 268 305 469 1056 1136 1166 1417 1430 1439 2919 2976 3020", "structure_Å": "C 1.02 10.08 2.53; O 0.93 10.20 1.10; C 7.13 3.96 4.00; O 6.86 3.82 2.63; C -0.27 4.32 2.79; O -0.95 5.26 1.97; C -1.27 7.75 4.18; O -1.24 8.10 2.82; C 1.29 6.86 2.85; O 0.88 7.22 1.51; C 7.10 1.26 3.11; O 6.83 1.45 1.71; C 4.00 7.52 4.19; O 4.02 7.93 2.84; C 6.38 6.58 2.66; O 5.91 6.86 1.32; C 1.81 1.97 3.66; O 1.92 2.27 2.30; C -0.32 0.31 2.47; O -0.73 0.50 1.10; C 3.85 4.24 3.17; O 3.76 5.17 2.13"}}, {"copies": 12, "per_nm²": 12.3, "mean_of_all_copies_eV": {"rev-vdW-DF2": 1.2, "r²SCAN+rVV10": 1.21, "optB88-vdW": 1.02, "RPBE": 2.27}, "in_rev-vdW-DF2": {"copies_by_their_bonds": {"O to 1 Si": 7, "O to 1 Ru and 1 Si": 3, "O to 1 Ru": 1, "O to 2 Ru and 1 Si": 1}, "bonds_to_the_slab_Å": {"O–Ru": "2.08 to 2.37", "O–Si": "1.66 to 1.78"}, "to_the_nearest_other_copy_Å": "2.57 to 2.79", "mean_bader_charge_e": -0.76, "work_function_eV": 2.93, "largest_move_of_a_slab_atom_Å": 1.59, "the_last_copy_is_bonded": "O to 1 Si", "the_last_copy's_wavenumbers_cm-1": "208 243 306 367 475 497 1025 1145 1167 1418 1451 1485 2918 3099 3220", "structure_Å": "C 8.98 1.21 2.56; O 8.20 0.23 2.02; C 4.41 4.22 4.21; O 4.22 4.11 2.83; C 7.19 5.46 2.66; O 7.94 5.52 1.43; C 2.69 9.23 4.23; O 2.51 8.66 2.95; C -0.70 4.29 4.27; O -0.58 4.15 2.88; C 3.71 0.79 2.48; O 4.54 0.65 1.31; C 4.88 7.32 3.55; O 4.71 6.90 2.23; C 1.53 2.29 3.39; O 1.76 2.73 2.09; C 2.04 5.57 2.65; O 2.53 5.32 1.31; C -2.72 8.56 2.37; O -2.47 9.61 1.44; C -0.16 7.45 3.33; O 0.05 7.72 1.96; C 6.37 2.35 2.74; O 6.97 2.96 1.61"}}], "denser_layers": "With 13 copies PET-MAD's relaxations left no such layer: one of the slab's atoms left its site (32 starts). DFT didn't try that count. So the last row is where the search ended, and a real layer may saturate before or after it.", "lower_structures": ["In rev-vdW-DF2, with 10 in the cell, a start in which one of the slab's atoms left its site ended 0.24 eV a cell lower, so that layer is at best metastable.", "In rev-vdW-DF2, with 11 in the cell, a start in which one of the slab's atoms left its site ended 0.70 eV a cell lower, so that layer is at best metastable.", "In rev-vdW-DF2, with 12 in the cell, a start in which one of the slab's atoms left its site ended 1.13 eV a cell lower, so that layer is at best metastable."], "whether_the_methods_agree_on_further_copies": {"margin_eV": 0.05, "on_each_member's_sign": {"agree": 6, "disagree": 0}, "on_each_pair's_order": {"agree": 6, "disagree": 5, "too_close_to_tell": 4}}, "doubts": ["Some of these results are doubtful; see the notes after them."], "notes_on_the_results": {"doubts": ["With 9, 10, 11, 12 in the cell, atoms of the slab move by up to 1.6 Å, which the listed structures don't show. So those energies include a lifting of atoms or a rebuilding of the face, which wasn't searched for itself. They can lie several eV a cell above the lowest, so no further copy's energy is listed between such a row and the next."]}, "run_times": ["a search for a fragment's layers with the learned potential PET-MAD (144 atoms): 7,337 s on 16 vCPUs (AMD EPYC).", "anneals by molecular dynamics, and relaxations with a learned potential, and not DFT, 10 runs (69 to 124 atoms): 67 to 122 s each on one shared H100.", "relaxations with a learned potential, and not DFT, 10 runs (69 to 124 atoms): 2 to 4 s each on one shared H100.", "rev-vdW-DF2 relaxation of a slab in our DFT code, 43 runs (64 to 124 atoms): 22 to 545 s each on 16 vCPUs (AMD EPYC).", "rev-vdW-DF2 single point on a slab in our DFT code, with a search for lower electronic states, 12 runs (64 to 124 atoms): 13 to 355 s each on 16 vCPUs (AMD EPYC).", "r²SCAN+rVV10 single point on a slab in our DFT code, with a search for lower electronic states, 11 runs (64 to 124 atoms): 79 to 205 s each on 16 vCPUs (AMD EPYC).", "optB88-vdW single point on a slab in our DFT code, with a search for lower electronic states, 11 runs (64 to 124 atoms): 22 to 68 s each on 16 vCPUs (AMD EPYC).", "RPBE single point on a slab in our DFT code, with a search for lower electronic states, 11 runs (64 to 124 atoms): 19 to 47 s each on 16 vCPUs (AMD EPYC).", "rev-vdW-DF2 force constants of an adsorbate by finite differences in our DFT code, 10 runs (69 to 124 atoms): 369 to 513 s each on 16 vCPUs (AMD EPYC)."]}